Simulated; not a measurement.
{"formula": "C13H17BrCl2N2OPtS", "space_group": "P-1", "property": "effective masses", "method": {"name": "r²SCAN+rVV10 without spin–orbit coupling or phonons, as the bare bands' conductivity masses, averaged over each edge's carriers at 300 K", "program": "The DFT code and BoltzTraP2 26.3.1"}, "notes": ["A carrier's mass is the harmonic mean over directions.", "The distance to the next band is the least at one k-point, among the states within 0.1 eV of the edge.", "A density-of-states mass gives the effective density of states at 300 K, and can lie under the conductivity mass where a band isn't parabolic.", "Spin–orbit coupling on its heavy atoms can change the masses markedly.", "Values are capped at 50 mₑ. A heavier mass is only rough, and the interpolation's noise can make it far too light.", "Coordinates of k are in the reciprocal axes of the conventional cell.", "The remaining notes are on the crystal's structure and ground state.", "In a crystal of molecules, the gap in r²SCAN+rVV10 was typically 35 to 45% narrower than by G₀W₀ in our tests."], "structure": {"cell": {"a": 7.706, "b": 9.982, "c": 11.001, "alpha": 91.66, "beta": 97.91, "gamma": 98.62}, "sites": [["N", "2i", 0.1791, 0.0073, 0.3076], ["N", "2i", 0.2855, 0.0741, 0.4941], ["H", "2i", 0.0716, 0.6876, 0.7626], ["H", "2i", 0.0574, 0.8055, 0.3423], ["H", "2i", 0.062, 0.462, 0.1939], ["H", "2i", 0.089, 0.526, 0.6959], ["H", "2i", 0.1348, 0.1067, 0.1467], ["H", "2i", 0.1455, 0.6059, 0.4683], ["H", "2i", 0.1737, 0.4156, 0.9916], ["H", "2i", 0.1972, 0.8914, 0.5816], ["H", "2i", 0.1853, 0.9421, 0.8529], ["H", "2i", 0.2621, 0.9756, 0.138], ["H", "2i", 0.3058, 0.6142, 0.3616], ["H", "2i", 0.3611, 0.5608, 0.515], ["H", "2i", 0.2723, 0.179, 0.6594], ["H", "2i", 0.4377, 0.2515, 0.5738], ["H", "2i", 0.4577, 0.3299, 1.004], ["H", "2i", 0.4648, 0.0919, 0.931], ["H", "2i", 0.5341, 0.8978, 0.3443], ["Pt", "2i", 0.3712, 0.29, 0.3154], ["C", "2i", 0.0005, 0.4128, 0.2679], ["C", "2i", 0.0193, 0.0918, 0.8767], ["C", "2i", 0.0201, 0.2259, 0.9166], ["C", "2i", 0.1343, 0.9002, 0.3796], ["C", "2i", 0.1461, 0.0034, 0.173], ["C", "2i", 0.1763, 0.3119, 0.9612], ["C", "2i", 0.1828, 0.0463, 0.8826], ["C", "2i", 0.2005, 0.9427, 0.4971], ["C", "2i", 0.2553, 0.5625, 0.4383], ["C", "2i", 0.272, 0.1149, 0.3777], ["C", "2i", 0.3369, 0.2634, 0.9664], ["C", "2i", 0.3402, 0.1305, 0.9267], ["C", "2i", 0.371, 0.1568, 0.6029], ["O", "2i", 0.0876, 0.326, 0.4891], ["S", "2i", 0.1715, 0.3916, 0.389], ["Br", "2i", 0.1976, 0.7027, 0.0912], ["Cl", "2i", 0.4226, 0.8257, 0.7627], ["Cl", "2i", 0.5038, 0.4915, 0.2343]], "relaxed_in": "r²SCAN+rVV10", "starting_structure": "a measured one from the Crystallography Open Database"}, "values": {"electron_mass_mₑ": 9.0, "electron_masses_by_direction_mₑ": {"at 7° from b": 4.0, "at 22° from a": 14, "at 16° from the normal to the ab plane": "over 50"}, "electron_density_of_states_mass_mₑ": 8.6, "effective_density_of_conduction_states_at_300_K_per_cm3": 6.4e+20, "conduction_bottom_at": "zone-boundary point k = (0, 0, 0.5)", "distance_to_the_next_conduction_band_eV": 0.04, "hole_mass_mₑ": 14, "hole_masses_by_direction_mₑ": {"at 3° from b": 5.3, "at 10° from c": "over 50", "at 10° from the normal to the bc plane": "over 50"}, "hole_density_of_states_mass_mₑ": 9.6, "effective_density_of_valence_states_at_300_K_per_cm3": 7.5e+20, "valence_top_at": "zone-boundary point k = (0.5, −0.5, 0)", "distance_to_the_next_valence_band_eV": 0.07}, "ground_state": {"method": "r²SCAN+rVV10", "program": "dft", "energy_above_hull_meV_per_atom": 239, "magnetic_order": "none"}, "notes_on_the_results": {"notes": ["Electrons, whose edge lies at the zone-boundary point k = (0, 0, 0.5): 3.97 mₑ at 7° from b, 14.0 at 22° from a and 99 at 16° from the normal to the ab plane, with a harmonic mean of 9.01. Their density-of-states mass, with all bands and valleys, is 8.65 mₑ. At the edge's own wavevector, the next band lies 0.07 eV higher. Among the states within 0.1 eV of the edge, that vertical distance falls to about 0.04 eV.", "Holes, whose edge lies at the zone-boundary point k = (0.5, −0.5, 0): 5.27 mₑ at 3° from b, 64 at 10° from c and 100 at 10° from the normal to the bc plane, with a harmonic mean of 13.9. Their density-of-states mass, with all bands and valleys, is 9.62 mₑ. At the edge's own wavevector, the next band lies 0.18 eV lower. Among the states within 0.1 eV of the edge, that vertical distance falls to about 0.07 eV.", "The remaining notes are on the crystal's structure and ground state.", "Its volume ends 5% smaller than in the measured structure from which it began. The calculation leaves out thermal and zero-point expansion."], "on_the_method": {"known_error": "We have no test on crystals of molecules or on bands as narrow as its electrons' and holes', whose masses depend strongly on the functional, and whose real carriers often hop as small polarons."}}, "run_times": {"this_property": ["r²SCAN+rVV10 single point with band energies, 5 runs (76 atoms, 12 k-points): from 11 s (bands at 2 k-points) to 3.4 min (bands at 320 k-points) on 16 vCPUs, summing to 8.2 min.", "BoltzTraP2, band interpolation and Boltzmann transport (76 atoms, 12 bands, 286 irreducible k-points): 4 s on 4 vCPUs (Intel Xeon).", "Together these used 2.2 vCPU-hours."]}}